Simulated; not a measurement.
{"material": "amorphous Ta₀.₆Si₀.₄O₂.₃ on 4H-SiC", "family": "amorphous insulators on GaN and silicon carbide", "design": {"channel": "4H-SiC", "host": "Ta", "guest": "Si", "share": 0.4, "nitrogen": 0}, "what": "one cell of amorphous Ta₀.₆Si₀.₄O₂.₃", "formula": "Ta18O69Si12", "method": "Quenched from the melt with the learned potential PET-MAD, which also gave the vibrations, and relaxed with its cell in r²SCAN (our DFT code). The gap with vibrations is from one snapshot, so its difference from the gap at rest is noisy. A gap is at Γ. It passes over one filled level for every 20 anions, and up to as many empty ones that are spread over fewer than ten atoms. The optical permittivity is from r²SCAN in VASP.", "check_against_measurements": {"summary": "Barriers for holes were compared with 18 photoemission values from three groups, mostly of simple oxides on GaN. A change of insulator within one group's values was 0.63 eV off, against 1.03 eV for predicting no change, but among the metal oxides alone it was hardly better than predicting no change. Barriers for electrons failed the same check (1.6 eV off, no better than no change), and oxynitrides, the interface's own dipole and the other properties are unchecked.", "properties": {"barrier for holes": {"bar": "missed, with an error in a change of 0.63 eV, where 0.5 was allowed and predicting no change gives 1.03", "least_change_taken_as_resolved": "0.65 eV"}}, "failed": {"barrier for electrons": "an error in a change of 1.63 eV, against a bar of 0.50 and 1.60 for predicting no change"}}, "known_limit": "Against 12 measured cases on GaN and SiC, ten of this method's conduction edges were within about 0.8 eV, as often high as low. MgO's was about 3 eV too low, and that of an oxide of Al and Ti 1.5 eV too high. So a change in the barrier for electrons between insulators was no better than predicting none.", "caveats": ["By our own rule, a cell is partly crystallised if its cations' strongest Bragg peak is over half a perfect crystal's. Glassy ones have 0.15 to 0.4 of it, and some lie between.", "The hybrid's gaps of these glasses can miss those of real films by about 2 eV either way. Silica's is 9.9 eV against a measured 8.9 (Afanas'ev and Stesmans, 2000), and MgO's barriers on GaN are 2.3 eV for holes and 0.1 for electrons, against a measured 1.2 and 2.8 (Supardan and colleagues, 2019)."], "quench_ps": 14.1, "partly_crystallised": false, "density_g_cm3": 5.006, "optical_permittivity_zz": 3.123, "gap_ev": {"r2scan": 4.195, "hse06": 5.314, "dielectric_dependent_pbe0": 6.765, "dielectric_dependent_pbe0_with_vibrations": 6.264}, "cations": {"Si": {"anions_around": 4.0, "median_bond_angstrom": 1.616}, "Ta": {"anions_around": 5.222, "median_bond_angstrom": 1.939}}, "largest_force_left_ev_angstrom": 0.044, "structure_from_learned_potential": {"lattice_angstrom": [[11.533, 0.0, 0.0], [0.0, 11.533, 0.0], [0.0, 0.0, 11.533]], "sites_fractional": [["O", 0.0119, 0.1927, 0.9907], ["Ta", 0.7923, 0.774, 0.8881], ["O", 0.8842, 0.2184, 0.4982], ["O", 0.7257, 0.7291, 0.1935], ["Ta", 0.7619, 0.0732, 0.1822], ["O", 0.4666, 0.3647, 0.3476], ["O", 0.4412, 0.2231, 0.1523], ["Ta", 0.1157, 0.4477, 0.6561], ["O", 0.0509, 0.0028, 0.8538], ["O", 0.8359, 0.9877, 0.5844], ["Si", 0.3757, 0.928, 0.9709], ["O", 0.8375, 0.9317, 0.8621], ["O", 0.6994, 0.3823, 0.4208], ["O", 0.5305, 0.5593, 0.6768], ["O", 0.8583, 0.8006, 0.0361], ["Si", 0.4242, 0.4825, 0.2842], ["Si", 0.5605, 0.9023, 0.7909], ["Ta", 0.7195, 0.2213, 0.4485], ["O", 0.4236, 0.9135, 0.1], ["Ta", 0.4267, 0.3396, 0.0344], ["O", 0.59, 0.1837, 0.796], ["O", 0.0695, 0.3695, 0.1862], ["O", 0.3358, 0.1597, 0.4644], ["Si", 0.0164, 0.1784, 0.4715], ["O", 0.1489, 0.8473, 0.3072], ["O", 0.8112, 0.0764, 0.0274], ["O", 0.6742, 0.179, 0.5958], ["O", 0.4079, 0.2398, 0.9025], ["O", 0.2633, 0.0105, 0.9515], ["O", 0.6466, 0.9866, 0.7218], ["O", 0.0105, 0.0483, 0.407], ["O", 0.7793, 0.0893, 0.3548], ["Si", 0.8577, 0.7161, 0.1487], ["O", 0.7422, 0.236, 0.1773], ["O", 0.9476, 0.8037, 0.4591], ["O", 0.2938, 0.5157, 0.3208], ["O", 0.7609, 0.6142, 0.9408], ["O", 0.5176, 0.8228, 0.2866], ["O", 0.6357, 0.7956, 0.8436], ["O", 0.265, 0.2892, 0.2865], ["Ta", 0.1212, 0.2439, 0.1011], ["Si", 0.4914, 0.9432, 0.2174], ["Si", 0.8575, 0.5261, 0.9942], ["O", 0.8974, 0.7122, 0.7804], ["O", 0.4232, 0.4764, 0.9101], ["O", 0.1448, 0.7066, 0.5135], ["Ta", 0.1576, 0.8783, 0.9029], ["O", 0.1674, 0.4393, 0.5025], ["Ta", 0.8711, 0.9525, 0.4432], ["Ta", 0.2672, 0.0896, 0.5843], ["O", 0.4738, 0.8383, 0.6993], ["O", 0.4572, 0.3424, 0.7031], ["O", 0.4257, 0.4664, 0.1449], ["O", 0.5946, 0.3358, 0.0263], ["O", 0.8172, 0.1469, 0.7798], ["O", 0.9037, 0.9846, 0.2117], ["O", 0.2509, 0.3081, 0.0381], ["Ta", 0.5002, 0.7039, 0.608], ["Si", 0.0098, 0.6401, 0.8297], ["O", 0.3807, 0.7317, 0.5064], ["O", 0.2473, 0.4152, 0.7466], ["O", 0.0783, 0.5984, 0.7154], ["Si", 0.708, 0.3541, 0.1041], ["O", 0.0908, 0.8978, 0.0666], ["O", 0.5386, 0.5636, 0.3293], ["O", 0.0661, 0.5644, 0.3334], ["O", 0.5754, 0.1824, 0.3792], ["Si", 0.6901, 0.1203, 0.7224], ["O", 0.4193, 0.037, 0.2889], ["O", 0.485, 0.9647, 0.8893], ["O", 0.3706, 0.1298, 0.7052], ["O", 0.0667, 0.2788, 0.3916], ["O", 0.1343, 0.1006, 0.1894], ["O", 0.1764, 0.8444, 0.7389], ["Ta", 0.3974, 0.4867, 0.7568], ["O", 0.7434, 0.6006, 0.3745], ["Ta", 0.1574, 0.4096, 0.3356], ["O", 0.3106, 0.8084, 0.9311], ["Ta", 0.4177, 0.2069, 0.3147], ["O", 0.8951, 0.5851, 0.1169], ["O", 0.114, 0.1487, 0.5761], ["O", 0.9574, 0.7645, 0.2355], ["O", 0.0062, 0.3486, 0.685], ["O", 0.3261, 0.6423, 0.7005], ["Ta", 0.2489, 0.7675, 0.6149], ["Ta", 0.9111, 0.0768, 0.8943], ["Ta", 0.0652, 0.9543, 0.2094], ["Si", 0.4572, 0.221, 0.7756], ["O", 0.7397, 0.8711, 0.3754], ["Si", 0.6685, 0.4904, 0.3355], ["O", 0.2721, 0.9318, 0.5577], ["O", 0.6884, 0.4503, 0.2034], ["O", 0.6206, 0.9971, 0.1778], ["O", 0.6216, 0.7339, 0.5128], ["O", 0.0807, 0.7279, 0.9116], ["Ta", 0.057, 0.7218, 0.3683], ["O", 0.8136, 0.3954, 0.0203], ["Ta", 0.6527, 0.7434, 0.3425], ["O", 0.9665, 0.5275, 0.9038]]}, "structure_after_r2scan": {"lattice_angstrom": [[11.598, -0.084, -0.422], [-0.084, 11.261, 0.15], [-0.422, 0.15, 11.949]], "sites_fractional": [["O", 0.0217, 0.1886, 0.0185], ["Ta", 0.7906, 0.7819, 0.8886], ["O", 0.8963, 0.2203, 0.5106], ["O", 0.7319, 0.6963, 0.1924], ["Ta", 0.765, 0.0646, 0.1757], ["O", 0.4676, 0.3392, 0.3486], ["O", 0.4454, 0.2212, 0.1587], ["Ta", 0.1146, 0.4538, 0.6503], ["O", 0.0544, 0.0246, 0.8512], ["O", 0.7825, 0.0132, 0.5261], ["Si", 0.3704, 0.9245, 0.9516], ["O", 0.8534, 0.9362, 0.8682], ["O", 0.7069, 0.3506, 0.4158], ["O", 0.5094, 0.6076, 0.7025], ["O", 0.8453, 0.8005, 0.0413], ["Si", 0.4293, 0.4641, 0.2885], ["Si", 0.5658, 0.9245, 0.7897], ["Ta", 0.7329, 0.1906, 0.4709], ["O", 0.4315, 0.9006, 0.0739], ["Ta", 0.4178, 0.3409, 0.042], ["O", 0.6005, 0.2266, 0.8107], ["O", 0.0771, 0.3795, 0.1916], ["O", 0.3445, 0.1407, 0.4511], ["Si", 0.0245, 0.1805, 0.483], ["O", 0.15, 0.836, 0.3062], ["O", 0.8351, 0.0536, 0.0414], ["O", 0.6911, 0.2058, 0.6193], ["O", 0.4086, 0.2489, 0.9052], ["O", 0.2598, 0.0102, 0.9435], ["O", 0.6578, 0.0223, 0.7547], ["O", 0.01, 0.0432, 0.4409], ["O", 0.7922, 0.1048, 0.335], ["Si", 0.8567, 0.7018, 0.1418], ["O", 0.7255, 0.2205, 0.1448], ["O", 0.9396, 0.8011, 0.4426], ["O", 0.3074, 0.4986, 0.3361], ["O", 0.7556, 0.6153, 0.9359], ["O", 0.5218, 0.7938, 0.2567], ["O", 0.6336, 0.8145, 0.8525], ["O", 0.2528, 0.271, 0.2736], ["Ta", 0.1393, 0.2457, 0.1327], ["Si", 0.4987, 0.9218, 0.1934], ["Si", 0.8531, 0.522, 0.9833], ["O", 0.8728, 0.713, 0.7747], ["O", 0.403, 0.4927, 0.9284], ["O", 0.1334, 0.7068, 0.5191], ["Ta", 0.1441, 0.8816, 0.8929], ["O", 0.1706, 0.4335, 0.5056], ["Ta", 0.8664, 0.9547, 0.4179], ["Ta", 0.2873, 0.1046, 0.5851], ["O", 0.5096, 0.8736, 0.6719], ["O", 0.4584, 0.3819, 0.7246], ["O", 0.4137, 0.4621, 0.1542], ["O", 0.5815, 0.3612, 0.0315], ["O", 0.8256, 0.1766, 0.8129], ["O", 0.91, 0.9736, 0.237], ["O", 0.2483, 0.3039, 0.0423], ["Ta", 0.5071, 0.7298, 0.5961], ["Si", 0.988, 0.6369, 0.8166], ["O", 0.3626, 0.7392, 0.5295], ["O", 0.2433, 0.4274, 0.7512], ["O", 0.0496, 0.5956, 0.7073], ["Si", 0.7045, 0.3562, 0.0991], ["O", 0.0808, 0.8937, 0.0504], ["O", 0.5532, 0.5386, 0.3241], ["O", 0.0718, 0.5578, 0.3384], ["O", 0.5801, 0.1473, 0.3948], ["Si", 0.6978, 0.1597, 0.7486], ["O", 0.4295, 0.0109, 0.2668], ["O", 0.4674, 0.968, 0.8662], ["O", 0.3926, 0.1615, 0.699], ["O", 0.0655, 0.2718, 0.3885], ["O", 0.1319, 0.0782, 0.1993], ["O", 0.1432, 0.8543, 0.7317], ["Ta", 0.3848, 0.5155, 0.779], ["O", 0.7544, 0.5828, 0.3821], ["Ta", 0.1627, 0.4045, 0.3428], ["O", 0.2968, 0.8059, 0.9112], ["Ta", 0.4341, 0.1765, 0.316], ["O", 0.9043, 0.5773, 0.1017], ["O", 0.1375, 0.1648, 0.578], ["O", 0.9613, 0.7528, 0.227], ["O", 0.0188, 0.34, 0.677], ["O", 0.2921, 0.6585, 0.7241], ["Ta", 0.2294, 0.7772, 0.6286], ["Ta", 0.9266, 0.088, 0.9139], ["Ta", 0.0614, 0.9309, 0.1952], ["Si", 0.4644, 0.2522, 0.7871], ["O", 0.7361, 0.8628, 0.3481], ["Si", 0.6843, 0.4674, 0.3365], ["O", 0.2807, 0.9421, 0.5904], ["O", 0.7097, 0.4354, 0.2098], ["O", 0.6249, 0.9822, 0.1639], ["O", 0.6097, 0.7225, 0.4863], ["O", 0.0632, 0.7274, 0.8973], ["Ta", 0.0539, 0.7167, 0.3701], ["O", 0.8035, 0.3915, 0.0148], ["Ta", 0.6577, 0.7217, 0.3289], ["O", 0.9509, 0.5208, 0.8921]]}, "run_times": ["r²SCAN and HSE06 on the channel's crystal in our DFT code (8 atoms): 8 s on 16 vCPUs (Intel Xeon).", "melt, quench and vibrations of the glass with PET-MAD, 6 runs (99 atoms): 1,942 to 2,043 s each on 4 vCPUs (AMD EPYC).", "r²SCAN relaxation of the glass in our DFT code, 6 runs (99 atoms): 217 to 488 s each on 16 vCPUs (AMD EPYC, Intel Xeon).", "levels of the glass in our DFT code, once with HSE06 and twice with dielectric-dependent PBE0, 6 runs (99 atoms): 219 to 528 s each on 16 vCPUs (AMD EPYC, Intel Xeon).", "melt and quench of the insulator on the channel with PET-MAD, 10 runs (279 atoms): 925 to 2,031 s each on 16 vCPUs (AMD EPYC, Intel Xeon).", "r²SCAN relaxation of the stack in our DFT code, 10 runs (375 atoms): 217 to 557 s each on 16 vCPUs (AMD EPYC, Intel Xeon)."]}